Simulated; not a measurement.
{"formula": "Zr3Se2", "space_group": "I4/mmm", "property": "electric field gradients and quadrupole couplings", "method": {"name": "r²SCAN+rVV10", "program": "dft", "known_error": "In our tests on 74 crystals, 83 quadrupole couplings of various elements lay typically 10% from the measured ones, and within 25% four times in five, though small ones can be far off."}, "notes": ["The gradients are for atoms at rest. Vzz is the tensor's principal value of largest size. A coupling is the size of eQVzz/h, for the isotope's tabulated quadrupole moment Q (Stone, IAEA, INDC(NDS)-0833, 2021). A site's number counts its element's sites in the structure's order."], "caution": "Some of these results are doubtful; see the notes after them.", "values": {"sites": {"Zr1": {"Vzz_1e21_V_per_m2": 9.22, "asymmetry": 0.0, "Vzz_axis": "along c (towards a neighbouring Se)", "isotope": "91Zr", "quadrupole_coupling_size_MHz": 39.2, "highest_NQR_line_MHz": 11.8}, "Zr2": {"Vzz_1e21_V_per_m2": 5.3, "asymmetry": 0.0, "Vzz_axis": "along c", "isotope": "91Zr", "quadrupole_coupling_size_MHz": 22.5, "highest_NQR_line_MHz": 6.76}, "Se": {"Vzz_1e21_V_per_m2": 3.48, "asymmetry": 0.0}}}, "structure": {"cell": {"a": 3.626, "c": 16.459}, "sites": [["Zr", "2a", 0, 0, 0], ["Zr", "4e", 0, 0, 0.3865], ["Se", "4e", 0, 0, 0.1717]], "relaxed_in": "r²SCAN+rVV10", "starting_structure": "a guess, made by putting other elements into a known structure and scaling its cell"}, "ground_state": {"method": "r²SCAN+rVV10", "program": "dft", "energy_above_hull_meV_per_atom": 65, "magnetic_order": "none"}, "notes_on_the_results": {"notes": ["At Se, a coarser mesh of k-points may change the gradient by up to a quarter, or by 0.04 × 10²¹ V/m² where it is small."]}, "run_times": {"this_property": ["r²SCAN+rVV10 single point with electric field gradients (5 atoms, 3,888 k-points): 8 s on 16 vCPUs (AMD EPYC).", "r²SCAN+rVV10 single point with electric field gradients (5 atoms, 1,944 k-points): 17 s on 4 vCPUs (Intel Xeon).", "Together these used 3.3 vCPU-minutes."]}}